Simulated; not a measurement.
{"formula": "C13H16O3Si", "space_group": "Cc", "property": "Bader charges", "method": {"name": "r²SCAN+rVV10, with Bader's analysis of the density", "program": "our DFT code", "known_error": "In our tests on over 100 crystals, our DFT code's and VASP's mean charges of an element differed by 0.01 e in the median, and by about 0.3 e at most, in perchlorates, where our DFT code's match a calculation with all the electrons."}, "notes": ["Sites are numbered by element in the order of the structure's list, and are given only where an element's atoms differ by 0.05 e or more.", "A Bader charge is not an oxidation state: in a salt it's usually smaller, and in an alloy it also counts how the atoms share the space.", "Our own script averages the atoms' charges, and gives any maximum of the density on a bond between two like atoms of a non-metal or metalloid to those atoms.", "The remaining notes are on the crystal's structure and ground state.", "In a crystal of molecules, the gap in r²SCAN+rVV10 was typically 35 to 45% narrower than by G₀W₀ in our tests."], "structure": {"cell": {"a": 17.086, "b": 7.327, "c": 12.512, "beta": 129.01}, "sites": [["H", "4a", 0, 0.0101, 0], ["H", "4a", -0.0036, 0.2968, 0.4957], ["H", "4a", 0.0244, 0.302, 0.3827], ["H", "4a", 0.1482, 0.2262, 0.335], ["H", "4a", 0.1772, 0.4433, 0.3054], ["H", "4a", 0.179, 0.0632, 0.7066], ["H", "4a", 0.2025, 0.2442, 0.2532], ["H", "4a", 0.2925, 0.3254, 0.976], ["H", "4a", 0.324, 0.2099, 0.1227], ["H", "4a", 0.3657, 0.0023, 0.4985], ["H", "4a", 0.3979, 0.3931, 0.7642], ["H", "4a", 0.3826, 0.3971, 0.435], ["H", "4a", 0.4148, 0.0971, 0.6589], ["H", "4a", 0.4646, 0.482, 0.6064], ["H", "4a", 0.452, 0.0952, 0.3587], ["H", "4a", 0.4708, 0.1006, 0.1518], ["Si", "4a", 0.0195, 0.3214, 0.0916], ["C", "4a", 0.0262, 0.4302, 0.958], ["C", "4a", 0.0448, 0.3612, 0.4778], ["C", "4a", 0.0993, 0.1663, 0.8997], ["C", "4a", 0.1056, 0.3398, 0.9615], ["C", "4a", 0.1487, 0.3072, 0.262], ["C", "4a", 0.1534, 0.3186, 0.5899], ["C", "4a", 0.2014, 0.4014, 0.0347], ["C", "4a", 0.2024, 0.1798, 0.6806], ["C", "4a", 0.2307, 0.4325, 0.6107], ["C", "4a", 0.2617, 0.2689, 1.0236], ["C", "4a", 0.3208, 0.3537, 0.7124], ["C", "4a", 0.4356, 0.0301, 0.6019], ["C", "4a", 0.4614, 0.4091, 0.5274], ["O", "4a", 0.0281, 0.0643, 0.8259], ["O", "4a", 0.1919, 0.1261, 0.9369], ["O", "4a", 0.305, 0.1996, 0.7565]], "relaxed_in": "r²SCAN+rVV10", "starting_structure": "a measured one from the Crystallography Open Database"}, "values": {"mean_charges_e": {"H": 0.05, "Si": 2.9, "C": -0.01, "O": -1.17}, "charges_of_unlike_sites_e": {"H1": 0.03, "H2": 0.04, "H3": 0.03, "H4": 0.05, "H5": 0.02, "H6": 0.12, "H7": 0.0, "H8": 0.08, "H9": 0.08, "H10": 0.03, "H11": 0.16, "H12": 0.02, "H13": 0.02, "H14": 0.06, "H15": 0.03, "H16": 0.02, "C1": -0.6, "C2": 0.05, "C3": 1.55, "C4": -0.03, "C5": -0.8, "C6": 0.01, "C7": -0.04, "C8": 0.38, "C9": 0.02, "C10": 0.45, "C11": 0.44, "C12": -0.79, "C13": -0.82, "O1": -1.25, "O2": -1.11, "O3": -1.15}, "mean_basin_volumes_Å3": {"H": 6.7, "Si": 4.6, "C": 10.5, "O": 16.5}}, "ground_state": {"method": "r²SCAN+rVV10", "program": "our DFT code", "energy_above_hull_meV_per_atom": 284, "magnetic_order": "none"}, "notes_on_the_results": {"notes": ["The remaining notes are on the crystal's structure and ground state.", "Its volume ends 6% smaller than in the measured structure from which it began. The calculation leaves out thermal and zero-point expansion."]}, "run_times": {"this_property": ["Our DFT code, r²SCAN+rVV10 single point with Bader charges (66 atoms, 60 k-points): 69 s on 16 vCPUs (Intel Xeon)."]}}